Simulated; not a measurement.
{"step": "Si2H6* + Cl* → SiH3SiH2* + HCl*", "covered_by": "Cl*, 6 in the cell, or 6.0 a nm²", "face": "Rh(111)", "about": "Part of a network of reactions for the thermal atomic layer deposition of Rh on itself. The slab was cut from the crystal at rev-vdW-DF2's lattice (a = 3.811 Å), and is 6.6 Å thick, with its lowest 50% of atoms held. In rev-vdW-DF2's tests of this slab with Cl, CO and an adatom, a finer k-mesh than the energies' moved an energy of adsorption by up to 0.01 eV (0.6%), a wider cell (where the site was the same) by 0.04 eV (2.1%), and more held layers by 0.06 eV (3.0%), where the percentages are of those energies' mean size. The clean slab has no moment in rev-vdW-DF2, but r²SCAN+rVV10 has a magnetic state that is 3 meV an atom lower, which isn't used.", "method": "Plane-wave PAW DFT in our DFT code. rev-vdW-DF2 made the structures and vibrations, from starts that learned potentials proposed, and r²SCAN+rVV10, optB88-vdW and RPBE are single points on those structures. optB88-vdW is close kin to rev-vdW-DF2, so their agreement shows little. RPBE has no dispersion, so it binds large fragments too weakly, to the slab and to each other. A star marks what is adsorbed. Energies are electronic, with no zero-point energy unless they say so. PET-MAD ran with D3 dispersion. The slab is Rh64, with its lowest 32 atoms held, in a cell of 1.01 nm² by 25 Å, with a dipole correction. Its k-mesh is 2×2 shifted for structures and 3×3 shifted for energies, which are extrapolated from a Gaussian smearing of 0.2 eV. Each energy had a search for lower electronic states. rev-vdW-DF2's also tested for a magnet, and the other methods have spin only where it found one. In a bond or a structure the slab's atoms are marked (s) and the layer's (l), and z is from the slab's highest atom under the layer alone. Atoms count as bonded within 1.22 times the sum of their covalent radii plus 0.1 Å, and hollows of different stacking aren't told apart. Wavenumbers are with the slab held still, so by the reduced mass the stretch of a bond to one of its atoms is too low, by up to about half where that atom is much the lighter. The layer is held still too, so the stretch of a heavy atom's bond to one of its light atoms can be several times too low. The layer's copies are spectators, and whatever the equation names is added to them. Every structure has that same count, which stay whole on the slab but are arranged anew, and its energy is taken against the layer alone, as its own search arranged it, which needn't be the lowest way. What is added can squeeze the spectators into the rest of a small cell, which can cost more than on a wide face at this coverage. Only a metal atom that is added, bare or in a complex, may bond to spectators, and not if one of its ligands is their like. Any other bond to one counts as another species, and so as another step. Whether such a layer would form, or last at a process's temperature, isn't tested here. Each reactant and product is at its lowest found, in a cell of its own with the whole layer. But Si2H6* was sought by landing the free molecule, so a lower form may lie behind a barrier. A path may pass through such a form, and the values still count from the given one.", "the_layer_alone_in_rev-vdW-DF2": {"copies_by_their_bonds": {"Cl to 3 Rh": 4, "Cl to 2 Rh": 2}}, "search": "The learned potential PET-MAD began 36 scans and 80 guesses with the bonds half made, and refined the lowest. DFT tried 1 of its lowest paths, and a lower one may exist. Moves between sites, of the spectators too, are taken to be faster than the step.", "known_errors": ["Against 15 barriers of small molecules on Ru, Rh, Ir and NiAl, derived from measurements (three are those of functionals that match molecular beams, one of them RPBE), the mean absolute error was 0.41 eV (46% of the mean size) in rev-vdW-DF2, 0.50 (55%) in r²SCAN+rVV10, 0.35 (39%) in optB88-vdW and 0.16 (18%) in RPBE. On average rev-vdW-DF2 put the 7 from the gas 0.56 eV (77%) too low, the 5 splittings on the surface 0.29 eV (31%) too low and the 3 recombinations 0.28 eV (22%) too high. In rev-vdW-DF2, 29 differences between them of over 0.2 eV (0.87 on average) were 58% off, and 86% had the right sign. So rev-vdW-DF2 missed our pass mark (0.2 eV and 25%, with differences under 50% off and 85% right in sign). RPBE met it. Trends between faces are barely tested. No measured case had a halogen, a precursor or a large ligand, or was on Mo or a silicide.", "That check is of clean faces. Among spectators only two values were checked, water's binding among O on Ru and CO's barrier to burning among O on Rh (with 0.44 of a layer, against the measured 0.5), and the mean absolute error was 0.18 eV (20% of the mean size) in rev-vdW-DF2, 0.33 (37%) in r²SCAN+rVV10, 0.18 (21%) in optB88-vdW and 0.27 (30%) in RPBE. These are too few for a pass.", "A lower arrangement may exist. A fragment that is no step's reactant has seldom had such a start.", "Of 161 random states and tops on covered faces, a search twice as long from another seed found one lower by over 0.1 eV for 29 (18%), by 1.12 eV at most, and only a higher one for 25. It found one for 1 of the 2 that had none.", "In 14 random cases with no spin in the narrower cells, VASP's r²SCAN+rVV10 gave the saddles' heights over their two ends within 0.008 eV of this program's on average (1.0% of their mean size), and 0.04 eV at worst."], "outcome": "On the lowest proposed path DFT couldn't converge this step's saddle, so the barrier is only an estimate, which may be too high or too low. The top is no stationary point: DFT relaxed it with its reacting coordinates held where PET-MAD's path was highest, and with springs on any other bond within the adsorbate that was about to part. ", "reaction_energy_eV": {"covered": {"rev-vdW-DF2": -2.4, "r²SCAN+rVV10": -2.83, "optB88-vdW": -2.0, "RPBE": -1.5, "range": "1.33 eV, 61% of their mean size (0.83 eV without RPBE)", "signs": "agree"}}, "in_rev-vdW-DF2": {"apart": {"Si2H6*": "it lies clear of the slab", "Cl*": "Cl to 2 Rh", "HCl*": "Cl to 1 Rh", "SiH3SiH2*": "Si to 3 Rh (×2); H to 1 Rh (×3)"}, "at_the_top": {"bonds_to_the_slab_Å": {"H8–Rh(s)": [1.8], "Cl9–Rh(s)": [2.39, 2.44, 2.62]}, "own_bonds_Å": {"Si1–H2": 1.49, "Si1–H3": 1.49, "Si1–H4": 1.49, "Si1–Si5": 2.36, "Si5–H6": 1.49, "Si5–H7": 1.48, "Si5–H8": 1.57}, "bader_charge_e": -0.22, "bader_charges_e": {"Si1": 2.06, "H2": -0.63, "H3": -0.64, "H4": -0.64, "Si5": 1.8, "H6": -0.62, "H7": -0.63, "H8": -0.54, "Cl9": -0.38}, "work_function_eV": {"the_layer_alone": 5.45, "with_it": 5.4}, "wavenumbers_cm-1": "33 54 67 97 111 127 159 197 214 237 379 406 486 559 645 711 829 894 903 910 915 1782 2147 2157 2177 2183 2222", "to_the_nearest_spectators_Å": ["H7–Cl(l) 2.58", "H2–Cl(l) 3.31", "Si1–Cl(l) 3.47"], "structure_Å": "Si1 0.00 0.00 4.31; H2 -0.73 -0.88 3.36; H3 -0.97 0.71 5.19; H4 0.91 -0.83 5.16; Si5 1.32 1.64 3.24; H6 2.66 1.78 3.86; H7 0.65 2.97 3.18; H8 1.60 1.13 1.78; Cl9 1.89 -1.39 1.87; Rh(s) 1.82 1.55 0.04; Rh(s) 1.83 -3.18 -0.03; Rh(s) 0.47 -0.82 -0.02; Rh(s) 3.20 -0.80 -0.03; Cl(l) -0.19 5.08 1.96; Cl(l) -3.58 -1.52 1.81; Cl(l) -2.08 1.51 1.98"}}, "doubts": ["Some of these results are doubtful; see the notes after them."], "notes_on_the_results": {"doubts": ["On PET-MAD 37 of 56 starts of Si2H6* broke up, so it may split where it reaches the slab, as most of those starts put it in a ready hole in the layer. Its state is only the lowest that stayed whole.", "SiH3SiH2* is 0.36 eV higher in rev-vdW-DF2 in the lowest pose found with no bond past the usual limit.", "In rev-vdW-DF2 2 of 5 starts of SiH3SiH2* didn't stay as they were. The lowest of those became SiH3* + SiH2*, 0.01 eV above the given state, which may be short-lived."]}, "run_times": ["a search for a fragment's layers with the learned potential PET-MAD (80 atoms): 1,320 s on 16 vCPUs (AMD EPYC).", "anneals by molecular dynamics, and relaxations with a learned potential, and not DFT (70 atoms): 82 s on one shared H100.", "relaxations with a learned potential, and not DFT (70 atoms): 1 s on one shared H100.", "rev-vdW-DF2 relaxation of a slab in our DFT code, 4 runs (70 atoms): 43 to 54 s each on 16 vCPUs (AMD EPYC).", "rev-vdW-DF2 single point on a slab in our DFT code, with a search for lower electronic states, 4 runs (70 to 79 atoms): 23 to 310 s each on 16 vCPUs (AMD EPYC).", "a search for a fragment's poses with the learned potential PET-MAD (72 atoms): 198 s on 16 vCPUs (AMD EPYC).", "a search for a fragment's poses among spectators with the learned potential PET-MAD (78 atoms): 738 s on 16 vCPUs (Intel Xeon).", "a search for a step's saddles with the learned potential PET-MAD (79 atoms): 2,933 s on 16 vCPUs (AMD EPYC).", "rev-vdW-DF2 search for a saddle and its ends in our DFT code, with the learned potential PET-MAD choosing the steps (79 atoms): 6,162 s on 16 vCPUs (Intel Xeon).", "r²SCAN+rVV10 single point on a slab in our DFT code, with a search for lower electronic states, 2 runs (70 to 79 atoms): 138 to 399 s each on 16 vCPUs (AMD EPYC, Intel Xeon).", "optB88-vdW single point on a slab in our DFT code, with a search for lower electronic states, 2 runs (70 to 79 atoms): 42 to 53 s each on 16 vCPUs (AMD EPYC).", "RPBE single point on a slab in our DFT code, with a search for lower electronic states, 2 runs (70 to 79 atoms): 34 to 65 s each on 16 vCPUs (AMD EPYC, Intel Xeon).", "rev-vdW-DF2 force constants of an adsorbate by finite differences in our DFT code, 2 runs (79 atoms): 346 to 421 s each on 16 vCPUs (AMD EPYC)."]}